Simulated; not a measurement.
{"formula": "RbCuIrCl6", "space_group": "C2", "property": "orbital make-up of the electronic states", "method": {"name": "r²SCAN+rVV10, with Löwdin's projections of the states", "program": "our DFT code", "known_error": "In our tests on 61 crystals, our DFT code and VASP agreed within 0.05 eV on a centre and 1 point on a share nine times in ten, but another choice of orbitals often changes a share by 10 to 60% of itself, and typically moves a centre by 0.1 eV, or by 0.3 for an early metal's d and 0.7 for a metal's p."}, "notes": ["Our DFT code projects the states on free atoms' orbitals, made orthogonal by Löwdin's method, and our own script averages over energy, so counts and shares are approximate.", "A shell's centre is the mean energy of the middle 80% of its filled states, over all its element's atoms, and its marks are the means around their 10% and 90% points. Its count includes its share of the bonds, so a formally empty shell has one too.", "Energies are from the valence-band top, and states are counted down to −12 eV, or −17 for Rb 4p and Cl 3p. A shell may have gaps between its marks, so its centre is a mean and needn't be a level. Weight in a distant band can pull a mark far out, and the centre too.", "The shares of the highest filled and the lowest empty state are means over any states that are degenerate with them. Those within 0.3 eV can differ, since a flatter band nearby can outweigh that state.", "The rest of the states lies in shells that aren't named, such as most elements' outer s, or in no orbital, as between the atoms. Most metals' empty p shells aren't projected on, so their neighbours' counts and shares take in part of that weight.", "These states are calculated without spin–orbit coupling, which would split Ir 5d and Rb 4p.", "The remaining notes are on the crystal's structure and ground state.", "r²SCAN binds monovalent Cu in halides too weakly against divalent Cu and the metal, by 0.3 to 0.5 eV for each Cu atom in our tests against measurement. So it makes the real CuCl, CuBr and CuI unstable, and halides with less Cu too stable.", "Without a U, the gap in r²SCAN+rVV10 of a compound with moments on an open d shell can be several times too narrow.", "r²SCAN+rVV10 can choose the wrong magnetic order, or give one to a crystal that really has none."], "caution": "The crystal's structure or ground state is in some doubt; see the notes after the results.", "values": {"filled_shells": {"Rb 4p": {"electrons_per_atom": 6.0, "centre_eV": -10.09, "lower_mark_eV": -10.1, "upper_mark_eV": -10.0}, "Cu 3d": {"electrons_per_atom": 9.4, "centre_eV": -2.38, "lower_mark_eV": -4.4, "upper_mark_eV": -0.9}, "Ir 5d": {"electrons_per_atom": 7.4, "centre_eV": -2.4, "lower_mark_eV": -5.3, "upper_mark_eV": -0.2}, "Cl 3p": {"electrons_per_atom": 5.4, "centre_eV": -3.27, "lower_mark_eV": -5.4, "upper_mark_eV": -1.0}}, "shares_within_0.3_eV_of_the_valence_band_top_percent": {"Ir 5d": 51, "Cl 3p": 40, "Cu 3d": 7, "the rest": 2}, "shares_within_0.3_eV_of_the_conduction_band_bottom_percent": {"Cu 3d": 50, "Cl 3p": 37, "Ir 5d": 10, "the rest": 3}, "shares_of_the_highest_filled_state_percent": {"Ir 5d": 43, "Cl 3p": 42, "Cu 3d": 14, "the rest": 1}, "shares_of_the_lowest_empty_state_percent": {"Cu 3d": 50, "Cl 3p": 35, "Ir 5d": 11, "the rest": 4}, "other_spins_edge_below_the_valence_band_top_eV": 0.11, "other_spins_edge_above_the_conduction_band_bottom_eV": 2.05, "top_and_bottom_have_opposite_spins": false}, "structure": {"cell": {"a": 6.328, "b": 10.436, "c": 7.327, "beta": 91.91}, "sites": [["Rb", "2a", 0, 0, 0], ["Cu", "2b", 0, 0.6864, 0.5], ["Ir", "2b", 0, 0.3526, 0.5], ["Cl", "4c", 0.1346, 0.5209, 0.6851], ["Cl", "4c", 0.1572, 0.2024, 0.6989], ["Cl", "4c", 0.1901, 0.8431, 0.6629]], "relaxed_in": "r²SCAN+rVV10", "starting_structure": "a calculated one from the Alexandria database"}, "ground_state": {"method": "r²SCAN+rVV10", "program": "our DFT code", "energy_above_hull_meV_per_atom": 46, "magnetic_order": "ferromagnetic", "kind_of_order_is_decided_in_this_method": false}, "notes_on_the_results": {"notes": ["The highest energy at which Rb 4p holds most of the states is −10.03 eV, and the next band begins 3.85 eV above that.", "The remaining notes are on the crystal's structure and ground state.", "The crystal's relaxation began in space group P312 with 9 atoms in the primitive cell, and didn't keep that symmetry.", "The magnetic order is undecided, since the lowest states are too close to rank with confidence."]}, "run_times": {"this_property": ["Our DFT code, r²SCAN+rVV10 single point with density of states (18 atoms, 60 k-points, 432-point k-mesh for the density of states, spin-polarised): 6.0 min on 16 vCPUs (Intel Xeon)."]}}